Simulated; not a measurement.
{"title": "CHF₃ breaking its C–F bond, on bare α-Al₂O₃(0001)", "sort": "an etchant's dissociation", "process": "chemical etching, by neutral molecules or atoms in a vacuum, with no ions, light or solvent", "equation": "the surface + CHF₃(g) → CF₂ (near the surface, with no covalent bond to it) + F (on 1 Al) + H (on 1 O)", "notation": "A star marks an atom that is bound to the rest of the solid, a dot a dangling bond, and (g) one molecule or atom in the gas.", "surface": "bare α-Al₂O₃(0001).", "molecules": ["CHF₃, trifluoromethane"], "series": [{"series": "A molecule breaks one of its bonds on a bare surface (the surface: bare α-Al₂O₃(0001))", "what_changes": "the etchant", "here": "CHF₃"}, {"series": "A molecule breaks one of its bonds on a bare surface (the etchant: CHF₃)", "what_changes": "the surface and its site", "here": "bare α-Al₂O₃(0001)"}], "method": {"slab": "The slab was cut from the bulk crystal, with 4 Al–O₃–Al layers, of which the lowest is held. Its back is bare and relaxed. For this record DFT relaxed all but the 35 held atoms of the slab's 140 (Al₅₆O₈₄), in a periodic cell of 12.58 by 12.58 Å at 120° (1.37 nm²) that is 22.5 Å high.", "dft": "Plane-wave PAW DFT, with a cutoff of 570 eV (around which the plane waves fade out), the Γ point alone, Gaussian smearing of 0.01 eV and a dipole correction. Each gas is one molecule in a box, at the same cutoff. Structures were converged on r²SCAN+rVV10's own forces, to 0.03 eV/Å unless a doubt says otherwise, by our optimiser, in which a learned potential only chooses the next point. Each energy is then a single point with a search for lower electronic states, magnetic ones included. The values in HSE06-D3(BJ), rev-vdW-DF2, RPBE and ωB97M-V are such single points on r²SCAN+rVV10's structures, and not those methods' own minima or saddles. RPBE has no dispersion term, so can put a state that dispersion binds, as it does a large adsorbed molecule, far too high.", "search": "Paths were searched with the potential PET-MAD (PET-MAD-S 1.6, learned from r²SCAN without spin), with D3(BJ) added. From 2 choices of reacting atoms it relaxed 106 poses with the bonds half made, tried to climb from 12 of them to saddles, and drove the bonds from 10 other starts, and found 21 paths, repeats included. 5 of the lowest paths were then tried in DFT. The record gives one that runs downhill from the gas if there is one, and otherwise the lowest, preferring those without side reactions. Each saddle has a negative curvature in DFT, and was followed down on both sides. A lower path, or another reaction altogether, may exist. Any barrier between the gas and the path's start wasn't searched for in DFT. Beside those counts, a second search from 29 new starts, with another learned potential, offered DFT two further paths. The path that is given came from it. The lowest product was sought from poses of the whole gas, and then by 614 relaxations in another learned potential, with the fragments set down at random sites or as in like cases' products. DFT relaxed 4 of the forms that those searches gave. The times that are listed leave out those searches' runs on the potentials.", "zero_point_terms": "They are harmonic, from the vibrations of 13 atoms at and around the reacting bonds, with all the others held.", "warnings": "The optimiser's points go through the program's interface for dynamics, which can warn of a trajectory's energy whenever the search jumps to an unrelated structure. A real change of electronic state at a given structure shows against its single point, and is then listed as a doubt."}, "known_errors": ["This sort of step hasn't been checked against measurements. Where 17 saddles from the same search were set against experiments, mostly for small molecules on silicon and metals, r²SCAN+rVV10's energy from the gas was off by 0.38 eV on average (70% of their mean size), and too low in 16.", "In a random 44 steps with a whole barrier, a harder search from another seed moved that by a mean 0.04 eV (3%), and lowered no highest saddle by over 0.05 eV, but in two it found only a barrier 0.3 or 0.5 eV (5 or 48%) higher. Of eight with a partial or stray path, it lowered one by 1.05 eV (75% of those barriers' mean). Of 11 with no barrier, it gave a saddle in one. ", "Energies are electronic ones, extrapolated to no smearing, with no zero-point, thermal or entropy terms and no spin–orbit coupling. They hold for this slab and coverage, and the slab's size wasn't varied for this case.", "The usual search tries only some starts, at nearby pairs of sites, so for a dissociation it can miss a much easier route, such as an attack from another side or by a farther atom."], "doubts": ["Some of these results are doubtful; see the notes after them."], "reacting_bonds": {"mechanism_searched": "One C–F bond parts. The halves were drawn towards open atoms of the surface, but are free to end anywhere, or to part further.", "site_and_mechanism": "with F drawn to Al and C to O", "bonds_to_break": ["F143–C141"], "pairs_that_the_search_drew_together": ["Al134–F143", "O118–C141"]}, "outcome": "One saddle was found on the path. At its highest saddle the molecule is also losing an H, so that isn't the saddle of the named bond's plain splitting. The lowest product found with no other bond of the gas parted is CHF₂ (on 1 Al and 1 O) + F (on 1 Al). At another site the product's fragments didn't hold, but parted further as DFT relaxed them, for a reaction energy of -3.21 eV in r²SCAN+rVV10.", "values": [{"quantity": "barrier", "definition": "The energy of the saddle less that of the path's start.", "eV": {"r²SCAN+rVV10": 0.61, "HSE06-D3(BJ)": 0.69, "rev-vdW-DF2": 0.56, "RPBE": 0.54, "ωB97M-V": 0.73}, "agreement": "The slab's 4 methods with dispersion span 0.17 eV, or 28% of r²SCAN+rVV10's value.", "zero_point_term_to_add_eV": {"r²SCAN+rVV10": -0.17}}, {"quantity": "saddle's energy from the gas", "definition": "The energy of the saddle less that of the reactants apart. It's negative where the saddle lies below the gas's level.", "eV": {"r²SCAN+rVV10": -0.23, "HSE06-D3(BJ)": -0.05, "rev-vdW-DF2": -0.13, "RPBE": 0.36, "ωB97M-V": -0.08}, "agreement": "The slab's 4 methods with dispersion agree on the sign, and span 0.18 eV, or 78% of r²SCAN+rVV10's value. RPBE, without dispersion, has the opposite sign to r²SCAN+rVV10.", "zero_point_term_to_add_eV": {"r²SCAN+rVV10": -0.14}}, {"quantity": "reverse barrier", "definition": "The energy of the saddle less that of the path's end.", "eV": {"r²SCAN+rVV10": 0.03, "HSE06-D3(BJ)": 0.08, "rev-vdW-DF2": 0.03, "RPBE": 0.1, "ωB97M-V": 0.16}, "agreement": "The slab's 4 methods with dispersion span 0.13 eV.", "zero_point_term_to_add_eV": {"r²SCAN+rVV10": -0.06}}, {"quantity": "adsorption energy", "definition": "The energy of the path's start less that of the reactants apart. It's negative where the gas binds, before it reacts. Only places near the reacting sites were searched.", "eV": {"r²SCAN+rVV10": -0.84, "HSE06-D3(BJ)": -0.73, "rev-vdW-DF2": -0.68, "RPBE": -0.18, "ωB97M-V": -0.81}, "agreement": "The slab's 4 methods with dispersion agree on the sign, and span 0.16 eV, or 19% of r²SCAN+rVV10's value. RPBE, without dispersion, has the same sign as r²SCAN+rVV10.", "zero_point_term_to_add_eV": {"r²SCAN+rVV10": 0.03}}, {"quantity": "reaction energy", "definition": "The energy of the path's end less that of the reactants apart. It's negative where the step releases energy. The product is the minimum in which this path ends, and may not be the lowest.", "eV": {"r²SCAN+rVV10": -0.26, "HSE06-D3(BJ)": -0.12, "rev-vdW-DF2": -0.16, "RPBE": 0.26, "ωB97M-V": -0.23}, "agreement": "The slab's 4 methods with dispersion agree on the sign, and span 0.14 eV, or 54% of r²SCAN+rVV10's value. RPBE, without dispersion, has the opposite sign to r²SCAN+rVV10.", "zero_point_term_to_add_eV": {"r²SCAN+rVV10": -0.08}}, {"quantity": "reaction energy to the lowest product found", "definition": "The energy of the same bond's splitting, to the lowest product of a separate search over sites and conformers, which a learned potential proposed and DFT relaxed. No path to that product was calculated. This case's series take this value. In it C141 is bonded to H142, F145, O129 and F144; F143 is bonded to Al136. The lowest product also has O89–Al138 and O97–Al138 formed, which its energy includes.", "eV": {"r²SCAN+rVV10": -2.05, "HSE06-D3(BJ)": -1.9, "rev-vdW-DF2": -1.84, "RPBE": -1.17, "ωB97M-V": -2.0}, "agreement": "The slab's 4 methods with dispersion agree on the sign, and span 0.21 eV, or 10% of r²SCAN+rVV10's value. RPBE, without dispersion, has the same sign as r²SCAN+rVV10."}], "rate_constants": {"about": "log₁₀ of rates in s⁻¹ over one saddle at one site, by harmonic transition-state theory. Each takes its method's energies, and r²SCAN+rVV10's quantum vibrations of the atoms that the zero-point terms cover, with those under 50 cm⁻¹ raised to that. The spread is that of the methods with dispersion. It isn't the whole error, since tunnelling, other paths, anharmonic motion and the other atoms' entropy are left out. None is given where a barrier is too low for the theory, or from a molecule that the method binds by under 3kT. They haven't been checked against measurements, and aren't rates of growth or etching.", "tables": [{"of": "From the gas over the saddle. It's for a free site and an ideal gas at 1 Torr, and holds while adsorbed molecules mostly desorb again. None is given where they would mostly fill the site.", "rates": [{"celsius": 250, "log10_per_second": {"r²SCAN+rVV10": 4.5, "HSE06-D3(BJ)": 2.8, "rev-vdW-DF2": 3.5, "RPBE": -1.2, "ωB97M-V": 3.1}, "spread_in_decades": 1.7}, {"celsius": 600, "log10_per_second": {"r²SCAN+rVV10": 3.6, "HSE06-D3(BJ)": 2.5, "rev-vdW-DF2": 3.0, "RPBE": 0.2, "ωB97M-V": 2.7}, "spread_in_decades": 1.1}]}, {"of": "From the path's start over the saddle. The molecule can desorb instead, so this doesn't rank gases by how readily they react.", "rates": [{"celsius": 25, "log10_per_second": {"r²SCAN+rVV10": 4.7, "HSE06-D3(BJ)": 3.4, "rev-vdW-DF2": 5.6, "RPBE": 5.9, "ωB97M-V": 2.7}, "spread_in_decades": 2.9}, {"celsius": 250, "log10_per_second": {"r²SCAN+rVV10": 8.1, "HSE06-D3(BJ)": 7.3, "rev-vdW-DF2": 8.6, "RPBE": 8.7, "ωB97M-V": 6.9}, "spread_in_decades": 1.7}, {"celsius": 600, "log10_per_second": {"r²SCAN+rVV10": 10.0, "HSE06-D3(BJ)": 9.5, "rev-vdW-DF2": 10.3, "RPBE": null, "ωB97M-V": 9.3}, "spread_in_decades": 1.0}]}, {"of": "Backwards from the path's end over the saddle.", "rates": [{"celsius": 25, "log10_per_second": {"r²SCAN+rVV10": null, "HSE06-D3(BJ)": null, "rev-vdW-DF2": null, "RPBE": 11.6, "ωB97M-V": 10.7}}, {"celsius": 250, "log10_per_second": {"r²SCAN+rVV10": null, "HSE06-D3(BJ)": null, "rev-vdW-DF2": null, "RPBE": 11.9, "ωB97M-V": 11.4}}, {"celsius": 600, "log10_per_second": {"r²SCAN+rVV10": null, "HSE06-D3(BJ)": null, "rev-vdW-DF2": null, "RPBE": 12.1, "ωB97M-V": 11.8}}]}]}, "states": {"about": "All of these are r²SCAN+rVV10's, unless a key names another method. An atom's number is its place in the cell, and a bonded neighbour is any atom within about 1.3 times the sum of the covalent radii, which at a saddle can be a mere contact. Energies count from the surface before the step, with any arriving gas far away. An imaginary wavenumber is from DFT's curvature along a direction that the optimiser's model gave, so its size is a lower limit. Stiff vibrations are the harmonic ones above 1300 cm⁻¹, of the atoms around the reacting bonds alone. A slab's gap and edges are those of the whole thin slab at its k-points, surface states and underside included, so they aren't the material's own. Where a molecule has no bound empty level, its LUMO is a state of its box. The dipole is the whole cell's, and is positive where its positive end is on top.", "in_order": [{"state": "the surface before the step", "is": "a minimum", "bonded_neighbours_Å": {"O118": "Al139 1.69, Al107 1.80, Al104 1.89", "Al134": "O113 1.69, O121 1.69, O132 1.69"}, "bader_charges_e": {"O118": -1.71, "Al134": 2.55}, "gap_eV": {"r²SCAN+rVV10": 5.37, "HSE06-D3(BJ)": 6.18}, "band_edges_from_the_vacuum_eV": {"r²SCAN+rVV10": {"highest_filled": -6.65, "lowest_empty": -1.28}, "HSE06-D3(BJ)": {"highest_filled": -7.37, "lowest_empty": -1.19}}, "dipole_e_Å": 0.01}, {"state": "the arriving gas", "is": "a molecule of CHF₃", "lengths_Å": {"F143–C141": 1.34}, "stiff_vibrations_per_cm": [1378, 1383, 3103], "bonded_neighbours_Å": {"C141": "H142 1.09, F144 1.34, F143 1.34, F145 1.34", "F143": "C141 1.34"}, "bader_charges_e": {"C141": 1.93, "F143": -0.67}, "homo_lumo_gap_eV": {"r²SCAN+rVV10": 9.86, "HSE06-D3(BJ)": 10.66}}, {"state": "the path's start", "is": "a minimum", "energy_eV": -0.84, "lengths_Å": {"F143–C141": 1.46, "Al134–F143": 1.94, "O118–C141": 3.17}, "stiff_vibrations_per_cm": [1382, 1389, 3096], "bonded_neighbours_Å": {"O118": "Al139 1.70, Al107 1.81, Al104 1.91", "Al134": "O113 1.70, O121 1.70, O132 1.71, F143 1.94", "C141": "H142 1.09, F144 1.31, F145 1.31, F143 1.46", "F143": "C141 1.46, Al134 1.94"}, "bader_charges_e": {"O118": -1.71, "Al134": 2.58, "C141": 1.78, "F143": -0.7, "sum over the atoms from the gas": -0.03}, "gap_eV": {"r²SCAN+rVV10": 5.38, "HSE06-D3(BJ)": 6.21}, "dipole_e_Å": 0.07}, {"state": "the saddle", "is": "a saddle", "energy_eV": -0.23, "lengths_Å": {"F143–C141": 1.99, "Al134–F143": 1.73, "O118–C141": 2.61}, "imaginary_wavenumber_per_cm": 355, "stiff_vibrations_per_cm": [1350, 1388, 1429], "bonded_neighbours_Å": {"O118": "H142 1.16, Al139 1.78, Al107 1.85, Al104 1.96", "Al134": "O113 1.73, O121 1.74, O132 1.74, F143 1.73", "C141": "F145 1.29, F144 1.29", "F143": "Al134 1.73"}, "bader_charges_e": {"O118": -1.61, "Al134": 2.59, "C141": 1.43, "F143": -0.79, "sum over the atoms from the gas": -0.16}, "gap_eV": {"r²SCAN+rVV10": 4.07, "HSE06-D3(BJ)": 5.38}, "dipole_e_Å": -0.28, "other_bonds_since_the_reactants": "O83–Al139, O90–Al139, O98–Al139 and O118–H142 formed, and C141–H142 parted"}, {"state": "the path's end", "is": "a minimum", "energy_eV": -0.26, "lengths_Å": {"F143–C141": 2.23, "Al134–F143": 1.7, "O118–C141": 2.74}, "stiff_vibrations_per_cm": [2485], "bonded_neighbours_Å": {"O118": "H142 1.03, Al139 1.80, Al107 1.86, Al104 1.99", "Al134": "F143 1.70, O113 1.74, O121 1.75, O132 1.76", "C141": "F145 1.29, F144 1.30", "F143": "Al134 1.70"}, "bader_charges_e": {"O118": -1.59, "Al134": 2.59, "C141": 1.4, "F143": -0.84, "sum over the atoms from the gas": -0.18}, "gap_eV": {"r²SCAN+rVV10": 3.89, "HSE06-D3(BJ)": 5.23}, "dipole_e_Å": -0.37, "other_bonds_since_the_reactants": "O83–Al139, O90–Al139, O98–Al139 and O118–H142 formed, and C141–H142 parted"}]}, "structures": {"about": "Positions in Å of the reacting groups and the atoms that hold them, with the vacuum along +z. The minima and saddles are r²SCAN+rVV10's. The slab is periodic in its plane, so two bonded atoms may be printed a cell apart.", "the path's start": "Al104 -1.77 2.07 11.45; Al107 -0.88 4.66 11.76; O113 2.46 2.01 12.62; O118 -2.01 3.55 12.64; O121 0.63 4.23 12.61; O132 -0.38 1.55 12.58; Al134 0.91 2.59 12.99; Al139 -3.59 4.16 12.63; C141 -0.84 2.23 15.27; H142 -1.46 2.51 14.42; F143 0.54 2.52 14.90; F144 -0.86 0.95 15.56; F145 -1.03 2.94 16.36", "the saddle": "Al104 -1.74 2.05 11.44; Al107 -0.84 4.67 11.75; O113 2.43 2.02 12.61; O118 -2.04 3.57 12.64; O121 0.64 4.21 12.59; O132 -0.37 1.58 12.56; Al134 0.90 2.59 13.18; Al139 -3.63 4.18 12.11; C141 -1.37 2.89 15.07; H142 -1.76 3.27 13.72; F143 0.60 2.63 14.89; F144 -1.60 1.71 15.55; F145 -1.28 3.72 16.05", "the path's end": "Al104 -1.74 2.04 11.43; Al107 -0.83 4.67 11.75; O113 2.42 2.02 12.60; O118 -2.06 3.58 12.63; O121 0.63 4.20 12.59; O132 -0.37 1.59 12.56; Al134 0.91 2.59 13.22; Al139 -3.65 4.19 12.07; C141 -1.48 2.79 15.19; H142 -1.87 3.30 13.61; F143 0.71 2.59 14.91; F144 -1.61 1.56 15.58; F145 -1.33 3.50 16.26"}, "notes_on_the_results": {"doubts": ["By the path's end, C141–H142 parted too. The search didn't ask for that, and the energies include it."]}, "run_times": ["search for the step's paths with the learned potential PET-MAD and D3(BJ) (145 atoms): 1,692 s on 16 vCPUs (Intel Xeon).", "starts for a second search with the learned potential PET-MAD and D3(BJ) (145 atoms): 327 s on 8 vCPUs (Intel Xeon).", "searches for saddles and their ends with a learned potential, and not DFT (145 atoms): 32 s on one shared H100.", "single points on a second search's paths with the learned potential PET-MAD and D3(BJ) (145 atoms): 138 s on 4 vCPUs (AMD EPYC).", "r²SCAN+rVV10 relaxation, with the learned potential PET-MAD choosing the steps, 8 runs (140 to 145 atoms): 38 to 433 s each on 16 vCPUs (AMD EPYC, AMD EPYC 9755, Intel Xeon, Intel Xeon 6975P-C, Intel Xeon Platinum 8488C).", "r²SCAN+rVV10 single point, with a search for lower electronic states, 11 runs (140 to 145 atoms): 44 to 104 s each on 16 vCPUs (AMD EPYC, AMD EPYC 9755, Intel Xeon, Intel Xeon 6975P-C).", "r²SCAN+rVV10 relaxation of a molecule in the DFT code, with the learned potential PET-MAD choosing the steps (5 atoms): 20 s on 8 vCPUs (AMD EPYC).", "r²SCAN+rVV10 single point of a molecule in the DFT code, with a search for lower electronic states (5 atoms): 22 s on 8 vCPUs (AMD EPYC).", "r²SCAN+rVV10 search for saddles and their ends in the DFT code, with the learned potential PET-MAD choosing the steps (145 atoms): 1,212 s on 16 vCPUs (Intel Xeon).", "rev-vdW-DF2 single point, with a search for lower electronic states, 2 runs (140 to 145 atoms): 53 to 87 s each on 16 vCPUs (AMD EPYC, Intel Xeon 6975P-C).", "RPBE single point, with a search for lower electronic states, 2 runs (140 to 145 atoms): 20 to 42 s each on 16 vCPUs (AMD EPYC, Intel Xeon 6975P-C).", "HSE06-D3(BJ) single point, with a search for lower electronic states, 2 runs (140 to 145 atoms): 12 to 14 s each on one H100.", "ωB97M-V single point, with a search for lower electronic states, 2 runs (140 to 145 atoms): 19 to 23 s each on one H100.", "rev-vdW-DF2 single point of a molecule in the DFT code, with a search for lower electronic states (5 atoms): 11 s on 8 vCPUs (AMD EPYC).", "RPBE single point of a molecule in the DFT code, with a search for lower electronic states (5 atoms): 7 s on 8 vCPUs (AMD EPYC).", "HSE06-D3(BJ) single point of a molecule in the DFT code, with a search for lower electronic states (5 atoms): 18 s on 8 vCPUs (AMD EPYC).", "ωB97M-V single point of a molecule in the DFT code, with a search for lower electronic states (5 atoms): 46 s on 8 vCPUs (AMD EPYC).", "rev-vdW-DF2 single points on 3 structures in the DFT code, with a search for lower electronic states (145 atoms): 198 s on 16 vCPUs (AMD EPYC).", "RPBE single points on 3 structures in the DFT code, with a search for lower electronic states (145 atoms): 219 s on 16 vCPUs (Intel Xeon).", "HSE06-D3(BJ) single points on 3 structures in the DFT code, with a search for lower electronic states (145 atoms): 37 s on one H200.", "ωB97M-V single points on 3 structures in the DFT code, with a search for lower electronic states (145 atoms): 76 s on one H200.", "r²SCAN+rVV10 force constants by finite differences in the DFT code, 4 runs (140 to 145 atoms): 487 to 1,000 s each on 16 vCPUs (AMD EPYC, Intel Xeon).", "r²SCAN+rVV10 force constants by finite differences in the DFT code (5 atoms): 59 s on 8 vCPUs (AMD EPYC)."]}